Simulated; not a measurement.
{"formula": "BaBiAuTe3", "space_group": "P2_1/m", "property": "band gap under pressure", "method": {"name": "r²SCAN+rVV10, from cells of slightly less and more volume with the shape and atoms relaxed, at 0 K", "program": "dft", "known_error": "In our tests of r²SCAN on nine mostly stiff crystals without moments, the gap's dE/d ln V was on average 1.0 eV from the measured one and its dE/dP 7 meV per GPa, though a soft crystal's error per GPa can be many times that."}, "notes": ["The remaining notes are on the crystal's structure and ground state.", "Without spin–orbit coupling, the gap in r²SCAN+rVV10 of a compound of Pb, Bi or Po can be far wider than the real one, as it is in PbTe and Bi₂Te₃.", "With spin–orbit coupling a gap in r²SCAN+rVV10 is usually too narrow, so it needn't be nearer the real one than the gap without."], "caution": "Some of these results are doubtful; see the notes after them.", "values": {"gap_slope_with_pressure_meV_per_GPa": 66.4, "gap_slope_with_log_volume_eV": -2.25, "least_direct_gap_slope_with_log_volume_eV": -2.82, "hydrostatic_bulk_modulus_GPa": 33.9}, "structure": {"cell": {"a": 9.251, "b": 4.527, "c": 9.93, "beta": 102.3}, "sites": [["Ba", "2e", 0.1745, 0.25, 0.2578], ["Bi", "2e", 0.665, 0.25, 0.1468], ["Au", "2e", 0.0687, 0.25, 0.5772], ["Te", "2e", 0.1093, 0.25, 0.8765], ["Te", "2e", 0.5643, 0.25, 0.8288], ["Te", "2e", 0.7533, 0.25, 0.4698]], "relaxed_in": "r²SCAN+rVV10", "starting_structure": "a calculated one from the Alexandria database"}, "ground_state": {"method": "r²SCAN+rVV10", "program": "dft", "energy_above_hull_meV_per_atom": 49, "band_gap_eV": 0.65, "band_gap_with_spin_orbit_eV": 0.0, "magnetic_order": "none"}, "notes_on_the_results": {"notes": ["With 2% less and more volume (steps of 0.02 in ln V), and the shape and atoms relaxed, the pressure changes by +0.71 and −0.65 GPa, which is a bulk modulus of 33.9 GPa. Each 1% of volume changes a by 0.57%, b by 0.18% and c by 0.23%, and the angles too.", "The r²SCAN+rVV10 gap changes by +43 meV when squeezed and by −47 meV when stretched, so dE/d ln V is −2.25 eV and dE/dP is 66.4 meV per GPa.", "The least direct gap changes by +55 meV when squeezed and by −58 meV when stretched, so its dE/d ln V is −2.82 eV and its dE/dP is 83.2 meV per GPa.", "Spin–orbit coupling closes the gap in r²SCAN+rVV10, so these values, which leave it out, may be far off.", "The remaining notes are on the crystal's structure and ground state.", "Spin–orbit coupling takes the ground state's density of states at the Fermi level from 0.00 to 0.04 per eV per atom."]}, "run_times": {"this_property": ["r²SCAN+rVV10 relaxation in a fixed cell, 9 runs (12 atoms, 96 k-points): from 15 s (2 steps) to 36 s (7 steps) on 16 vCPUs (AMD EPYC), summing to 4.1 min.", "r²SCAN+rVV10 single point with band energies, 3 runs (12 atoms): from 8 s (60 k-points, bands at 36 k-points) to 15 s (72 k-points, bands at 36 k-points) on 16 vCPUs (AMD EPYC), summing to 34 s.", "Together these used 75 vCPU-minutes."]}}